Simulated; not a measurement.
{"fragment": "CH3C(CH)NH2", "formula": "C3H6N", "face": "Co(0001)", "about": "Part of a network of reactions for the thermal atomic layer deposition of Co on itself. The slab was cut from the crystal at rev-vdW-DF2's lattice (a = 2.478, c = 4.003 Å), and is 6.0 Å thick, with its lowest 50% of atoms held. It's a magnet in rev-vdW-DF2, with up to 1.7 μB on an atom, and the learned potentials that proposed its structures take no spin. In rev-vdW-DF2's tests of this slab with Cl, CO and an adatom, a finer k-mesh than the energies' moved an energy of adsorption by up to 0.02 eV (1.2%), a wider cell (where the site was the same) by 0.01 eV (0.7%), and more held layers by 0.02 eV (0.9%), where the percentages are of those energies' mean size. r²SCAN+rVV10 makes the clean slab a stronger magnet than rev-vdW-DF2 does (1.80 μB an atom against 1.67), and can stand apart on it: counted from CH₄ and H₂, it puts a C atom 0.67 eV higher, against at most 0.13 on the pure metals without spin.", "method": "Plane-wave PAW DFT. rev-vdW-DF2 made the structures and vibrations, from starts that learned potentials proposed, and r²SCAN+rVV10, optB88-vdW and RPBE are single points on those structures. optB88-vdW is close kin to rev-vdW-DF2, so their agreement shows little, and RPBE has no dispersion, so it binds large fragments too weakly. A star marks what is adsorbed. Each fragment is alone in its cell on a clean face, where a film that grows is crowded and rough. Energies are electronic, with no zero-point energy unless they say so. The slab is Co64, with its lowest 32 atoms held, in a cell of 0.85 nm² by 22.5 Å, with a dipole correction. Its k-mesh is 2×2 shifted for structures and 3×3 shifted for energies, which are extrapolated from a Gaussian smearing of 0.2 eV. Each energy had a search for lower electronic states. rev-vdW-DF2's also tested for a magnet, and the other methods have spin only where it found one. Free molecules and solids were relaxed in rev-vdW-DF2 too, in cells and meshes of their own, and each method has one cutoff for them and the slab. Atoms count as bonded within 1.22 times the sum of their covalent radii plus 0.1 Å, and hollows of different stacking aren't told apart. Wavenumbers are with the slab held still, so by the reduced mass the stretch of a bond to one of its atoms is too low, by up to about half where that atom is much the lighter.", "search": "The learned potential PET-MAD relaxed 112 starts, which were made by docking it at random sites. It then tried 64 changes to the lowest. Another learned potential relaxed 144 more starts. DFT relaxed 2 of the proposed structures.", "known_errors": ["Against 9 binding energies of H, O and small molecules on Ru, Rh and Ir, derived from measurements, the mean absolute error was 0.33 eV (29% of the mean size) in rev-vdW-DF2, 0.49 (43%) in r²SCAN+rVV10, 0.33 (29%) in optB88-vdW and 0.29 (25%) in RPBE. In rev-vdW-DF2, all of them were too strong. RPBE's error is mostly that of NH₃ and two alkanes, which it binds too weakly or not at all. In rev-vdW-DF2, 7 differences between them of over 0.2 eV (0.61 on average) were 25% off, and 100% had the right sign. So rev-vdW-DF2 missed our pass mark (0.2 eV and 25%, with differences under 50% off and 85% right in sign). Trends between faces are barely tested. No measured case had a halogen, a precursor or a large ligand, or was on Mo or a compound.", "A random 75 early fragments were searched again, about three times as hard and from another seed. In rev-vdW-DF2 that found a state over 0.1 eV lower (3% of a mean formation energy) in 6 of them, by at most 0.8 eV. The larger ones among them had had about 50 to 65 starts on PET-MAD, where later ones have 112."], "formation_energy_eV": {"reaction": "3 CH4(g) + NH3(g) → CH3C(CH)NH2* + 4.5 H2(g)", "rev-vdW-DF2": 2.08, "r²SCAN+rVV10": 2.49, "optB88-vdW": 2.15, "RPBE": 3.8, "range": "1.72 eV, 65% of their mean size (0.41 eV without RPBE)", "signs": "agree"}, "in_rev-vdW-DF2": {"bonded": "C to 3 Co; C to 1 Co; N to 1 Co", "bonds_to_the_slab_Å": {"C1–Co(s)": [1.93, 2.01, 2.07], "C3–Co(s)": [2.08], "N8–Co(s)": [2.04]}, "own_bonds_Å": {"C1–C3": 1.43, "C3–C4": 1.51, "C3–N8": 1.47}, "bader_charge_e": -0.44, "bader_charges_e": {"C1": -0.45, "C3": 0.2, "C4": 0.03, "N8": -1.01}, "work_function_eV": {"clean": 5.21, "with_it": 3.99}, "d_band_centre_of_the_bonded_atoms_when_clean_eV": -1.39, "moment_of_the_cell_μB": {"clean": 106.89, "with_it": 105.31}, "largest_move_of_a_slab_atom_Å": 0.1, "wavenumbers_cm-1": "117 121 165 222 263 294 338 448 469 532 580 711 791 939 964 998 1047 1125 1195 1338 1352 1421 1431 1549 2598 2902 2972 3023 3299 3396", "structure_Å": "C1 0.00 0.00 1.41; H2 0.91 -0.47 1.90; C3 -0.43 1.20 2.05; C4 0.32 1.86 3.18; H5 0.00 1.45 4.15; H6 1.40 1.69 3.07; H7 0.15 2.94 3.19; N8 -1.88 1.42 2.06; H9 -2.12 2.29 2.55; H10 -2.38 0.64 2.50; Co(s) -1.12 -0.75 0.03; Co(s) 1.39 -0.68 0.04; Co(s) 0.16 1.51 0.08; Co(s) -2.36 1.48 0.08"}, "run_times": ["a search for a fragment's poses with the learned potential PET-MAD (74 atoms): 424 s on 16 vCPUs (AMD EPYC).", "relaxations with a learned potential, and not DFT (74 atoms): 22 s on one shared H100.", "rev-vdW-DF2 relaxation of a slab, 3 runs (64 to 74 atoms): 82 to 440 s each on 16 vCPUs (AMD EPYC, Intel Xeon).", "rev-vdW-DF2 single point on a slab, with a search for lower electronic states, 3 runs (64 to 74 atoms): 138 to 294 s each on 16 vCPUs (Intel Xeon).", "r²SCAN+rVV10 single point on a slab, with a search for lower electronic states, 2 runs (64 to 74 atoms): 241 to 271 s each on 16 vCPUs (AMD EPYC).", "optB88-vdW single point on a slab, with a search for lower electronic states, 2 runs (64 to 74 atoms): 277 to 342 s each on 16 vCPUs (Intel Xeon).", "RPBE single point on a slab, with a search for lower electronic states, 2 runs (64 to 74 atoms): 124 to 144 s each on 16 vCPUs (AMD EPYC).", "rev-vdW-DF2 force constants of an adsorbate by finite differences in the DFT code, 2 runs (74 atoms): 658 to 713 s each on 16 vCPUs (AMD EPYC)."]}